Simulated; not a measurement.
{"formula": "YNiRu2Ga4", "space_group": "R-3m", "property": "orbital make-up of the electronic states", "method": {"name": "r²SCAN, with Löwdin's projections of the states", "program": "our DFT code", "known_error": "In our tests on 61 crystals, our DFT code and VASP agreed within 0.05 eV on a centre and 1 point on a share nine times in ten, but another choice of orbitals often changes a share by 10 to 60% of itself, and typically moves a centre by 0.1 eV, or by 0.3 for an early metal's d and 0.7 for a metal's p."}, "notes": ["Our DFT code projects the states on free atoms' orbitals, made orthogonal by Löwdin's method, and our own script averages over energy, so counts and shares are approximate.", "A shell's centre is the mean energy of the middle 80% of its filled states, over all its element's atoms, and its marks are the means around their 10% and 90% points. Its count includes its share of the bonds, so a formally empty shell has one too.", "Energies are from the Fermi level, and states are counted down to −12 eV, or −17 for Y 4d, Ga 4s and Ga 4p. A shell may have gaps between its marks, so its centre is a mean and needn't be a level. Weight in a distant band can pull a mark far out, and the centre too.", "Densities of states are of both spins, and are converged to about 5%, except beside narrow peaks and in dips. Those at the Fermi level are averaged over about 0.1 eV, so beside a steep edge they take in its tail.", "The rest of the states lies in shells that aren't named, such as most elements' outer s, or in no orbital, as between the atoms. Most metals' empty p shells aren't projected on, so their neighbours' counts and shares take in part of that weight.", "The d shell of Y is wide enough to take in part of the neighbours' states, so its weight in the filled states and at the Fermi level can be too high."], "values": {"filled_shells": {"Y 4d": {"electrons_per_atom": 2.1, "centre_eV": -2.13, "lower_mark_eV": -6.4, "upper_mark_eV": -0.2}, "Ni 3d": {"electrons_per_atom": 8.9, "centre_eV": -2.15, "lower_mark_eV": -3.7, "upper_mark_eV": -1.1}, "Ru 4d": {"electrons_per_atom": 7.5, "centre_eV": -2.2, "lower_mark_eV": -5.0, "upper_mark_eV": -0.7}, "Ga 4s": {"electrons_per_atom": 1.0, "centre_eV": -7.17, "lower_mark_eV": -9.7, "upper_mark_eV": -3.5}, "Ga 4p": {"electrons_per_atom": 2.1, "centre_eV": -3.67, "lower_mark_eV": -8.0, "upper_mark_eV": -1.0}}, "states_at_the_fermi_level_per_eV_per_atom": 0.54, "mean_states_per_eV_per_atom_in_ranges_from_the_fermi_level": {"−1.5 to 0 eV": 0.81, "−0.3 to 0 eV": 0.6, "0 to 0.3 eV": 0.41, "0 to 1.5 eV": 0.49}, "shares_at_the_fermi_level_percent": {"Ru 4d": 41, "Ga 4p": 23, "Y 4d": 18, "Ni 3d": 11, "Ga 4s": 3, "the rest": 4}, "states_at_the_fermi_level_per_eV_per_atom_of_its_element": {"Y 4d": 0.8, "Ni 3d": 0.47, "Ru 4d": 0.89, "Ga 4s": 0.037, "Ga 4p": 0.25}}, "structure": {"cell": {"a": 4.174, "c": 25.211}, "sites": [["Y", "3a", 0, 0, 0], ["Ni", "3b", 0, 0, 0.5], ["Ru", "6c", 0, 0, 0.2328], ["Ga", "6c", 0, 0, 0.1318], ["Ga", "6c", 0, 0, 0.402]], "relaxed_in": "r²SCAN", "starting_structure": "a calculated one from the Alexandria database"}, "ground_state": {"method": "r²SCAN", "program": "our DFT code", "energy_above_hull_meV_per_atom": 92, "magnetic_order": "none"}, "notes_on_the_results": {"notes": ["Within 1.5 eV of the Fermi level the density of states, per eV and atom and averaged over about 0.1 eV, is highest (1.51) at the lower end of that range. Within 1.5 eV of the Fermi level it is lowest (0.34) at −0.45 eV."]}, "run_times": {"this_property": ["Our DFT code, r²SCAN single point with density of states (8 atoms, 10×10×10 k-mesh, 18×18×18 k-mesh for the density of states): 30 s on 16 vCPUs (AMD EPYC)."]}}